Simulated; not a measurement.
{"formula": "LiZnSb", "space_group": "F-43m", "property": "elastic stiffness", "method": {"name": "r²SCAN, from the stresses under strains of about 1% with the atoms relaxed, at 0 K", "program": "dft", "known_error": "In our tests of r²SCAN on semiconductors and insulators without moments, the bulk modulus was typically 6% from the measured one (167 crystals), and the shear modulus 4%, mostly too high (57)."}, "notes": ["The constants are the independent ones, in Voigt's notation.", "The first three moduli are a polycrystal's, as Hill's means of Reuss's and Voigt's bounds, and they give the sound speeds and the Debye temperature. The hydrostatic bulk modulus is a single crystal's, in the limit of zero pressure. The minimum conductivity is Cahill's estimate of what vibrations alone would carry in the same solid fully disordered, at high temperature, and isn't the crystal's.", "An elastically stable crystal can still have unstable vibrations.", "The values leave out spin–orbit coupling.", "The remaining notes are on the crystal's structure and ground state.", "The gap in r²SCAN is typically 20 to 30% too narrow, by our tests.", "With spin–orbit coupling a gap in r²SCAN is usually too narrow, so it needn't be nearer the real one than the gap without."], "caution": "The crystal's structure or ground state is in some doubt; see the notes after the results.", "structure": {"cell": {"a": 6.344}, "sites": [["Li", "4a", 0, 0, 0], ["Zn", "4b", 0.5, 0.5, 0.5], ["Sb", "4c", 0.25, 0.25, 0.25]], "relaxed_in": "r²SCAN", "starting_structure": "a calculated one from the Materials Cloud three-dimensional crystals database, as copied in the data set Massive Atomic Diversity"}, "values": {"bulk_modulus_GPa": 47.4, "shear_modulus_GPa": 31.7, "young_modulus_GPa": 77.7, "poisson_ratio": 0.23, "elastically_stable": true, "elastic_constants_GPa": {"C11": 80.3, "C12": 30.9, "C44": 37.4}, "density_g_per_cm3": 5.05, "hydrostatic_bulk_modulus_GPa": 47.4, "bulk_modulus_bounds_GPa": [47.4, 47.4], "shear_modulus_bounds_GPa": [31.0, 32.3], "universal_anisotropy_index": 0.22, "bulk_over_shear_modulus": 1.5, "young_moduli_along_x_y_z_GPa": [63.1, 63.1, 63.1], "linear_compressibilities_along_x_y_z_per_TPa": [7.04, 7.04, 7.04], "longitudinal_sound_speed_km_per_s": 4.21, "transverse_sound_speed_km_per_s": 2.5, "mean_sound_speed_km_per_s": 2.77, "debye_temperature_K": 298, "minimum_lattice_thermal_conductivity_W_per_m_K": 0.67}, "measured": ["Measured on LiZnSb (GaGeLi type, P63mc): density 5.222 g/cm³."], "ground_state": {"method": "r²SCAN", "program": "dft", "energy_above_hull_meV_per_atom": 10, "magnetic_order": "none"}, "notes_on_the_results": {"notes": ["The remaining notes are on the crystal's structure and ground state.", "The crystal lies 10 meV per atom above another structure of this formula, one from Alexandria in space group F-43m too but with its atoms arranged differently.", "Another structure of this formula, one from the Materials Project in space group P6_3mc, lies 6 meV per atom below the crystal."]}, "run_times": {"this_property": ["r²SCAN relaxation in a fixed cell for the elastic constants, 2 runs (3 atoms, 7×7×7 k-mesh, 4 steps): 11 to 12 s each on 4 vCPUs (AMD EPYC)."]}}